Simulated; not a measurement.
{"formula": "ThRuSi3", "space_group": "I4mm", "property": "orbital make-up of the electronic states", "method": {"name": "r²SCAN, with Löwdin's projections of the states", "program": "our DFT code", "known_error": "In our tests on 61 crystals, our DFT code and VASP agreed within 0.05 eV on a centre and 1 point on a share nine times in ten, but another choice of orbitals often changes a share by 10 to 60% of itself, and typically moves a centre by 0.1 eV, or by 0.3 for an early metal's d and 0.7 for a metal's p."}, "notes": ["Our DFT code projects the states on free atoms' orbitals, made orthogonal by Löwdin's method, and our own script averages over energy, so counts and shares are approximate.", "A shell's centre is the mean energy of the middle 80% of its filled states, over all its element's atoms, and its marks are the means around their 10% and 90% points. Its count includes its share of the bonds, so a formally empty shell has one too.", "Energies are from the Fermi level, and states are counted down to −12 eV, or −17 for Th 6d and Si 3p. A shell may have gaps between its marks, so its centre is a mean and needn't be a level. Weight in a distant band can pull a mark far out, and the centre too.", "Densities of states are of both spins, and are converged to about 5%, except beside narrow peaks and in dips. Those at the Fermi level are averaged over about 0.1 eV, so beside a steep edge they take in its tail.", "The rest of the states lies in shells that aren't named, such as most elements' outer s, or in no orbital, as between the atoms. Most metals' empty p shells aren't projected on, so their neighbours' counts and shares take in part of that weight.", "The d shell of Th is wide enough to take in part of the neighbours' states, so its weight in the filled states and at the Fermi level can be too high.", "The f shell of Th is empty in the free atom, so its count is mixed in from other states, and its weight in the filled states and at the Fermi level depends much on the projection.", "These states are calculated without spin–orbit coupling, which would split Th 5f and Th 6d."], "values": {"filled_shells": {"Th 6d": {"electrons_per_atom": 2.8, "centre_eV": -3.59, "lower_mark_eV": -8.6, "upper_mark_eV": -1.0}, "Th 5f": {"electrons_per_atom": 0.6, "centre_eV": -2.01, "lower_mark_eV": -5.8, "upper_mark_eV": -0.3}, "Ru 4d": {"electrons_per_atom": 7.6, "centre_eV": -3.02, "lower_mark_eV": -5.5, "upper_mark_eV": -1.2}, "Si 3p": {"electrons_per_atom": 2.6, "centre_eV": -3.88, "lower_mark_eV": -8.2, "upper_mark_eV": -1.2}}, "states_at_the_fermi_level_per_eV_per_atom": 0.32, "mean_states_per_eV_per_atom_in_ranges_from_the_fermi_level": {"−1.5 to 0 eV": 0.43, "−0.3 to 0 eV": 0.32, "0 to 0.3 eV": 0.36, "0 to 1.5 eV": 0.42}, "shares_at_the_fermi_level_percent": {"Si 3p": 32, "Ru 4d": 24, "Th 6d": 16, "Th 5f": 15, "the rest": 13}, "states_at_the_fermi_level_per_eV_per_atom_of_its_element": {"Th 6d": 0.26, "Th 5f": 0.24, "Ru 4d": 0.38, "Si 3p": 0.17}}, "structure": {"cell": {"a": 4.228, "c": 9.903}, "sites": [["Th", "2a", 0, 0, 0], ["Ru", "2a", 0, 0, 0.3394], ["Si", "2a", 0, 0, 0.5766], ["Si", "4b", 0, 0.5, 0.232]], "relaxed_in": "r²SCAN", "starting_structure": "a calculated one from the Materials Project"}, "ground_state": {"method": "r²SCAN", "program": "our DFT code", "energy_above_hull_meV_per_atom": 0, "magnetic_order": "none"}, "notes_on_the_results": {"notes": ["Within 1.5 eV of the Fermi level the density of states, per eV and atom and averaged over about 0.1 eV, is highest (0.83) at the lower end of that range. Within 1.5 eV of the Fermi level it is lowest (0.32) at −0.35 eV."]}, "run_times": {"this_property": ["Our DFT code, r²SCAN single point with density of states (5 atoms, 9×9×9 k-mesh, 17×17×17 k-mesh for the density of states): 33 s on 4 vCPUs (AMD EPYC)."]}}